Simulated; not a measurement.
{"fragment": "CH2CHCHCO", "formula": "C4H4O", "face": "Ir(211)", "about": "Part of a network of reactions for the thermal atomic layer deposition of Ir on itself. The slab was cut from the crystal at rev-vdW-DF2's lattice (a = 3.859 Å), and is 8.5 Å thick, with its lowest 50% of atoms held. It has (111) terraces three atoms wide, between (100) steps. In rev-vdW-DF2's tests of this slab with Cl, CO and an adatom, a finer k-mesh than the energies' moved an energy of adsorption by up to 0.008 eV (0.4%), a wider cell (where the site was the same) by 0.009 eV (0.5%), and more held layers by 0.02 eV (1.2%), where the percentages are of those energies' mean size.", "method": "Plane-wave PAW DFT. rev-vdW-DF2 made the structures and vibrations, from starts that learned potentials proposed, and r²SCAN+rVV10, optB88-vdW and RPBE are single points on those structures. optB88-vdW is close kin to rev-vdW-DF2, so their agreement shows little, and RPBE has no dispersion, so it binds large fragments too weakly. A star marks what is adsorbed. Each fragment is alone in its cell on a clean face, where a film that grows is crowded and rough. Energies are electronic, with no zero-point energy unless they say so. The slab is Ir72, with its lowest 36 atoms held, in a cell of 1.09 nm² by 25 Å, with a dipole correction. Its k-mesh is 2×2 shifted for structures and 3×3 shifted for energies, which are extrapolated from a Gaussian smearing of 0.2 eV. Each energy had a search for lower electronic states. rev-vdW-DF2's also tested for a magnet, and the other methods have spin only where it found one. Free molecules and solids were relaxed in rev-vdW-DF2 too, in cells and meshes of their own, and each method has one cutoff for them and the slab. Atoms count as bonded within 1.22 times the sum of their covalent radii plus 0.1 Å, and hollows of different stacking aren't told apart. Wavenumbers are with the slab held still, so by the reduced mass the stretch of a bond to one of its atoms is too low, by up to about half where that atom is much the lighter.", "search": "The learned potential PET-MAD relaxed 112 starts, which were made by docking it at random sites. It then tried 96 changes to the lowest. Another learned potential relaxed 144 more starts. DFT relaxed 5 of the proposed structures.", "known_errors": ["Against 9 binding energies of H, O and small molecules on Ru, Rh and Ir, derived from measurements, the mean absolute error was 0.33 eV (29% of the mean size) in rev-vdW-DF2, 0.49 (43%) in r²SCAN+rVV10, 0.33 (29%) in optB88-vdW and 0.29 (25%) in RPBE. In rev-vdW-DF2, all of them were too strong. RPBE's error is mostly that of NH₃ and two alkanes, which it binds too weakly or not at all. In rev-vdW-DF2, 7 differences between them of over 0.2 eV (0.61 on average) were 25% off, and 100% had the right sign. So rev-vdW-DF2 missed our pass mark (0.2 eV and 25%, with differences under 50% off and 85% right in sign). Trends between faces are barely tested. No measured case had a halogen, a precursor or a large ligand, or was on Mo or a compound.", "A random 75 early fragments were searched again, about three times as hard and from another seed. In rev-vdW-DF2 that found a state over 0.1 eV lower (3% of a mean formation energy) in 6 of them, by at most 0.8 eV. The larger ones among them had had about 50 to 65 starts on PET-MAD, where later ones have 112."], "first_starts_that_became_something_else_on_PET-MAD": {"CH2CCHCO* + H*": 3, "CH2CHCCO* + H*": 2}, "adsorption_energy_eV": {"reaction": "CH2CHCHCO(g) → CH2CHCHCO*", "rev-vdW-DF2": -3.54, "r²SCAN+rVV10": -3.93, "optB88-vdW": -3.43, "RPBE": -2.43, "range": "1.50 eV, 45% of their mean size (0.50 eV without RPBE)", "signs": "agree"}, "formation_energy_eV": {"reaction": "4 CH4(g) + H2O(g) → CH2CHCHCO* + 7 H2(g)", "rev-vdW-DF2": 2.88, "r²SCAN+rVV10": 3.25, "optB88-vdW": 2.87, "RPBE": 4.29, "range": "1.42 eV, 43% of their mean size (0.38 eV without RPBE)", "signs": "agree"}, "desorption": {"about": "Whole, by detailed balance with an ideal gas, assuming that every collision sticks with no barrier, on 15 sites a nm². It may react sooner. The adsorbate's atoms vibrate harmonically on a rigid slab, with imaginary modes and those under 50 cm⁻¹ raised to that, which understates the entropy of what is loosely bound.", "°C": [200, 300, 400], "rev-vdW-DF2_zero_point_change_on_adsorbing_eV": 0.03, "free_energy_of_adsorption_at_10_Pa_eV": {"rev-vdW-DF2": [-2.12, -1.83, -1.54], "r²SCAN+rVV10": [-2.52, -2.22, -1.93], "optB88-vdW": [-2.01, -1.72, -1.43], "RPBE": [-1.01, -0.72, -0.43]}, "log10_rate_constant_per_s": {"rev-vdW-DF2": [-18.6, -12.1, -7.6], "r²SCAN+rVV10": [-22.8, -15.6, -10.6], "optB88-vdW": [-17.4, -11.2, -6.8], "RPBE": [-6.8, -2.4, 0.7], "range": [16.0, 13.2, 11.3], "range_without_RPBE": [5.4, 4.4, 3.8]}}, "in_rev-vdW-DF2": {"bonded": "C to 1 Ir (×4)", "bonds_to_the_slab_Å": {"C1–Ir(s)": [2.16], "C4–Ir(s)": [2.15], "C6–Ir(s)": [2.14], "C8–Ir(s)": [2.04]}, "own_bonds_Å": {"C1–H2": 1.1, "C1–H3": 1.1, "C1–C4": 1.48, "C4–H5": 1.09, "C4–C6": 1.44, "C6–H7": 1.1, "C6–C8": 1.51, "C8–O9": 1.21}, "bader_charge_e": -0.23, "bader_charges_e": {"C1": -0.12, "H2": 0.04, "H3": 0.05, "C4": -0.07, "H5": 0.07, "C6": -0.1, "H7": 0.08, "C8": 0.85, "O9": -1.03}, "work_function_eV": {"clean": 5.53, "with_it": 5.38}, "d_band_centre_of_the_bonded_atoms_when_clean_eV": -1.9, "largest_move_of_a_slab_atom_Å": 0.1, "wavenumbers_cm-1": "32 81 127 182 227 347 410 441 507 528 620 667 811 872 893 953 994 1075 1169 1207 1369 1384 1663 2946 3020 3029 3039", "poses_and_their_eV_above_it_on_the_structures_mesh": [["C to 1 Ir (×4)", 0.0], ["C to 1 Ir (×4); O to 1 Ir", 0.03], ["C to 2 Ir; C to 1 Ir (×3)", 0.11]], "structure_Å": "C1 0.00 0.00 2.01; H2 -0.38 -0.82 2.63; H3 1.02 0.29 2.29; C4 -0.92 1.16 1.90; H5 -0.48 2.15 1.86; C6 -2.35 1.05 2.07; H7 -2.80 0.17 2.54; C8 -3.26 2.26 1.99; O9 -3.55 3.01 2.88; Ir(s) 0.20 -0.95 0.08; Ir(s) -1.87 0.76 0.01; Ir(s) -3.99 2.46 0.10"}, "run_times": ["a search for a fragment's poses with the learned potential PET-MAD (81 atoms): 593 s on 16 vCPUs (AMD EPYC).", "relaxations with a learned potential, and not DFT (81 atoms): 23 s on one shared H100.", "rev-vdW-DF2 relaxation of a slab, 6 runs (72 to 81 atoms): 37 to 272 s each on 16 vCPUs (AMD EPYC, Intel Xeon).", "rev-vdW-DF2 single point on a slab, with a search for lower electronic states, 4 runs (72 to 81 atoms): 23 to 672 s each on 16 vCPUs (AMD EPYC, Intel Xeon).", "r²SCAN+rVV10 single point on a slab, with a search for lower electronic states, 2 runs (72 to 81 atoms): 120 to 465 s each on 16 vCPUs (AMD EPYC, Intel Xeon).", "optB88-vdW single point on a slab, with a search for lower electronic states, 2 runs (72 to 81 atoms): 48 to 66 s each on 16 vCPUs (AMD EPYC).", "RPBE single point on a slab, with a search for lower electronic states, 2 runs (72 to 81 atoms): 37 to 105 s each on 16 vCPUs (AMD EPYC, Intel Xeon).", "rev-vdW-DF2 force constants of an adsorbate by finite differences in the DFT code, 2 runs (81 atoms): 381 to 567 s each on 16 vCPUs (AMD EPYC)."]}